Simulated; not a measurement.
{"formula": "SrAu2Al2", "space_group": "P4/nmm", "property": "surface energy and work function", "of": {"face": "(1 1 2)", "termination": "AuAl, with Sr2Au2Al2 at 0.67 Å beneath it as cut"}, "method": {"name": "r²SCAN on a slab", "program": "dft", "known_error": "In our r²SCAN tests, work functions were 0.2 eV too low on average and up to 0.7 (37 faces of 16 crystals), and five elements' mean surface energies within 21% of measurement; compounds' are untested."}, "notes": ["The surface stress is rough: in our test on one face of a metal, it went from 0.8 to 1.9 N/m with the mesh and the thickness.", "The cut breaks 10.2 Au–Al (2.60 to 2.63 Å), 10.2 Sr–Al (3.43 to 3.47 Å), 10.2 Sr–Au (3.42 to 3.46 Å), 2.6 Al–Al (3.17 Å) and 2.6 Au–Au (3.17 Å) bonds per nm², for the two new faces together.", "The slab is bare and stoichiometric. A learned potential (PET-OMat) chose its cut and starting positions, from which r²SCAN relaxed it. A reconstruction may have been missed, and no other thickness was tried.", "The values leave out spin–orbit coupling.", "The remaining notes are on the crystal's structure and ground state.", "A real form can lie above another if it is made at high pressure or temperature. DFT can also misrank two forms, as r²SCAN puts rutile above anatase, and hcp Co above bcc."], "caution": "The crystal's structure or ground state is in some doubt; see the notes after the results.", "structure": {"origin_choice": 2, "cell": {"a": 4.486, "c": 10.556}, "sites": [["Sr", "2c", 0.25, 0.25, 0.2491], ["Au", "2a", 0.75, 0.25, 0], ["Au", "2c", 0.25, 0.25, 0.6295], ["Al", "2b", 0.75, 0.25, 0.5], ["Al", "2c", 0.25, 0.25, 0.8753]], "relaxed_in": "r²SCAN", "starting_structure": "a calculated one from the Materials Project", "slab": {"atoms": 40, "thickness_A": 10.9, "surface_cell": {"a": 6.34, "b": 12.31, "gamma": 90.0}}}, "values": {"surface_energy_J_per_m2": 0.92, "work_function_eV": 3.6, "tensile_surface_stress_averaged_over_directions_N_per_m": 0.7, "outer_atoms_move_out_from_slab_middle_A": {"Au": -0.45, "Al": -0.05}}, "ground_state": {"method": "r²SCAN", "program": "dft", "energy_above_hull_meV_per_atom": 8, "magnetic_order": "none"}, "notes_on_the_results": {"notes": ["The remaining notes are on the crystal's structure and ground state.", "The crystal lies 8 meV per atom above another structure of this formula, one from OQMD in space group I4/mmm."]}, "run_times": {"this_property": ["The learned potential PET-OMat, first guess at the structure, which DFT may not use (10 atoms): 9 s on 4 vCPUs (AMD EPYC).", "The learned potential PET-OMat, screening and relaxations of candidate slabs, 3 runs (at most 112 atoms): from 29 s (1 face) to 4.3 min (13 faces) on 16 vCPUs, summing to 5.3 min.", "r²SCAN relaxation in a fixed cell, 4 runs (cell with vacuum): from 14 s (10 atoms, 81 k-points, 4 steps) to 58 s (40 atoms, 18 k-points, 6 steps) on 16 vCPUs (AMD EPYC), summing to 2.4 min.", "r²SCAN single point, 7 runs: from 11 s (10 atoms, 1,183 k-points) to 55 s (40 atoms, 45 k-points, cell with vacuum) on 16 vCPUs (AMD EPYC), summing to 3.9 min.", "r²SCAN single point (10 atoms, 169 k-points, cell with vacuum): 26 s on 4 vCPUs (AMD EPYC).", "Together these used 3.1 vCPU-hours.", "These runs were for 4 cuts of its faces together."]}}